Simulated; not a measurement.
{"formula": "Al2SiO5", "space_group": "P-1", "property": "Seebeck coefficient against doping and temperature", "of": {"carriers": "holes"}, "method": {"name": "Boltzmann equation at a constant relaxation time, on HSE06's bands with spin–orbit coupling, as our own script fitted them to its levels and r²SCAN's", "program": "The DFT code and BoltzTraP2 26.3.1", "known_error": "In our only tests with gaps over 1 eV in r²SCAN, on three oxides and TiCoSb, whose gaps reach 2.2 eV, it fell short of all 14 measured coefficients, typically by a third."}, "notes": ["BoltzTraP2 interpolated the bands from 304 k-points that symmetry leaves distinct, and misses further points near the edges by about 1 meV.", "Each mass is that of one parabolic band with as many holes and the same conductivity or Seebeck coefficient.", "The values without an axis are for grains of all orientations side by side. In so low a symmetry the axes are the conductivity's principal ones, which are found anew at each doping and temperature.", "While one sign of carrier conducts, the coefficient depends on how the relaxation time changes with energy, and not on its length. The second set of values has scattering in proportion to the density of states, which in doped crystals missed measurements by more, nearly always falling short, and sometimes had the wrong sign.", "Doping only moves the Fermi level in the static crystal's bands, which is crude at 10²¹ per cm³. Phonon drag and polarons are left out, and whether the crystal can be so doped or so heated isn't calculated.", "The remaining notes are on the crystal's structure and ground state.", "The gap in r²SCAN is typically 20 to 30% too narrow, by our tests."], "caution": "Some of these results are doubtful; see the notes after them.", "values": {"net_doping_per_cm3": [1e+18, 1e+19, 1e+20, 1e+21], "seebeck_coefficient_microvolt_per_K": {"300 K": [676, 478, 282, 104], "600 K": [748, 550, 352, 159], "900 K": [789, 591, 392, 197]}, "seebeck_coefficient_with_scattering_by_density_of_states_microvolt_per_K": {"300 K": [622, 424, 231, 68], "600 K": [704, 506, 308, 120], "900 K": [748, 549, 351, 156]}, "seebeck_coefficient_by_axis_microvolt_per_K": {"best conducting": {"300 K": [672, 474, 278, 100], "600 K": [742, 543, 345, 151], "900 K": [778, 580, 382, 185]}, "second": {"300 K": [672, 474, 278, 98], "600 K": [747, 549, 351, 163], "900 K": [802, 604, 406, 216]}, "third": {"300 K": [693, 495, 299, 120], "600 K": [766, 567, 369, 172], "900 K": [796, 598, 400, 199]}}, "conductivity_over_relaxation_time_1e18_per_ohm_m_s": {"300 K": [0.011, 0.11, 1.1, 9.3], "600 K": [0.0084, 0.084, 0.83, 7.4], "900 K": [0.0064, 0.064, 0.63, 5.8]}, "conductivity_over_relaxation_time_by_axis_1e18_per_ohm_m_s": {"best conducting": {"300 K": [0.017, 0.17, 1.7, 15], "600 K": [0.013, 0.13, 1.3, 11], "900 K": [0.0095, 0.095, 0.94, 8.4]}, "second": {"300 K": [0.0089, 0.089, 0.88, 7.4], "600 K": [0.0067, 0.067, 0.66, 5.8], "900 K": [0.0053, 0.053, 0.52, 4.8]}, "third": {"300 K": [0.006, 0.06, 0.6, 6.0], "600 K": [0.0054, 0.054, 0.54, 5.1], "900 K": [0.0044, 0.044, 0.44, 4.1]}}, "fermi_level_below_the_valence_band_top_eV": {"300 K": [-0.14, -0.08, -0.02, 0.07], "600 K": [-0.34, -0.22, -0.1, 0.04], "900 K": [-0.56, -0.38, -0.2, -0.01]}, "conductivity_mass_in_electron_masses": {"300 K": [2.6, 2.6, 2.7, 3.0], "600 K": [3.4, 3.4, 3.4, 3.8], "900 K": [4.4, 4.4, 4.4, 4.9]}, "seebeck_mass_in_electron_masses": {"300 K": [4.1, 4.1, 4.1, 3.8], "600 K": [3.6, 3.6, 3.6, 3.3], "900 K": [3.3, 3.3, 3.3, 3.1]}, "highest_power_factor_over_relaxation_time_1e10_W_per_m_K2_s": {"300 K": 12, "600 K": 19, "900 K": 22}, "doping_at_that_power_factor_per_cm3": {"300 K": 4e+20, "600 K": 8e+20, "900 K": 1e+21}, "seebeck_coefficient_at_that_power_factor_microvolt_per_K": {"300 K": 162, "600 K": 181, "900 K": 197}, "gap_of_these_bands_eV": 7.7}, "structure": {"cell": {"a": 5.572, "b": 7.126, "c": 7.851, "alpha": 74, "beta": 89.97, "gamma": 78.88}, "sites": [["Al", "2i", 0.042, 0.3246, 0.296], ["Al", "2i", 0.1405, 0.9004, 0.3864], ["Al", "2i", 0.3357, 0.1115, 0.083], ["Al", "2i", 0.4504, 0.7028, 0.6988], ["Si", "2i", 0.2065, 0.7037, 0.065], ["Si", "2i", 0.3106, 0.2912, 0.6684], ["O", "2i", 0.0344, 0.2911, 0.0533], ["O", "2i", 0.0711, 0.2823, 0.5547], ["O", "2i", 0.1392, 0.8785, 0.6307], ["O", "2i", 0.1669, 0.8914, 0.1524], ["O", "2i", 0.2558, 0.4983, 0.2309], ["O", "2i", 0.2555, 0.501, 0.7249], ["O", "2i", 0.3192, 0.1224, 0.3151], ["O", "2i", 0.3711, 0.1094, 0.8532], ["O", "2i", 0.4353, 0.7167, 0.9354], ["O", "2i", 0.4549, 0.7249, 0.4546]], "relaxed_in": "r²SCAN", "starting_structure": "a measured one from the Crystallography Open Database"}, "ground_state": {"method": "r²SCAN", "program": "dft", "energy_above_hull_meV_per_atom": 0, "magnetic_order": "none"}, "notes_on_the_results": {"notes": ["The bands are r²SCAN's, corrected by a fit to HSE06's own levels at 37 k-points. Near the edges the fit misses a point that is left out of it by about 3 meV, on average.", "The bands have a gap of 7.70 eV, against a gap of 6.63 eV in r²SCAN with spin–orbit coupling.", "Within 0.3 eV of their top, the valence bands have maxima at a point near k = (−0.18, 0.27, 0.21) (2 valleys), at the zone-boundary point k = (0, 0.5, 0) (one valley, 0.14 eV lower), at the zone-boundary point k = (0.5, 0, 0) (one valley, 0.24 eV lower), at Γ (one valley, 0.24 eV lower) and further off at other points. Here k is in the reciprocal axes of the conventional cell. Valleys with a barrier of under 15 meV between them count as one.", "The highest power factor is sought among the dopings of 10¹⁷ to 10²¹ per cm³ that give the coefficient the carriers' own sign, and leave the Fermi level within 0.5 eV of the gap. At 900 K it is still rising at one of those limits."]}, "run_times": {"this_property": ["r²SCAN+SOC single point with band energies, 6 runs (32 atoms, 36 k-points): from 80 s (bands at 7 k-points) to 2.7 min (bands at 69 k-points) on 16 vCPUs (AMD EPYC), summing to 13 min.", "Gaussian-process model of a hybrid's correction to the bands, 3 runs: 2 to 3 s each on 4 vCPUs (AMD EPYC), summing to 8 s.", "HSE06+SOC single point with band energies, 2 runs (32 atoms, 12 k-points, light settings): 16 min (bands at 12 k-points) and 30 min (bands at 18 k-points) on 16 vCPUs.", "BoltzTraP2, band interpolation and Boltzmann transport (32 atoms, 15 bands, 304 irreducible k-points): 10 s on 4 vCPUs (AMD EPYC).", "BoltzTraP2, band interpolation and search for valleys (32 atoms, 15 bands, 304 irreducible k-points): 5 s on 4 vCPUs (AMD EPYC).", "Together these used 16 vCPU-hours."]}}